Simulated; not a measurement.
{"formula": "Mn2NiRhN", "space_group": "P4/mmm", "property": "electric field gradients and quadrupole couplings", "method": {"name": "r²SCAN", "program": "our DFT code", "known_error": "In our tests on 74 crystals, none a known magnet or with a U, 83 quadrupole couplings lay typically 10% from the measured ones, but small ones can be far off, and in four salts with nearly degenerate d orbitals Fe's Mössbauer splittings were mostly 1.6 to 3 times too large."}, "notes": ["The gradients are for atoms at rest. Vzz is the tensor's principal value of largest size. A coupling is the size of eQVzz/h, for the isotope's tabulated quadrupole moment Q (Stone, IAEA, INDC(NDS)-0833, 2021).", "The gradient at Ni is less sure than the known error says. In our repeats of gradients over 0.3 × 10²¹ V/m² that passed our other checks, our DFT code's and VASP's sizes differed by over a quarter at 17 of 48 sites of Ni and 12 of 44 of Ir, against 4% of all others.", "The gradients are those of the magnetic state, whose order, uneven filling of the orbitals or slight distortion can give a site a gradient or an asymmetry that the structure's symmetry forbids. Where it makes a site's atoms differ, the largest is given. An NQR line leaves out the hyperfine field of that order, which would split it.", "The remaining notes are on the crystal's structure and ground state.", "r²SCAN can give a metal moments that are too large, or that the real one lacks, and can choose the wrong order.", "r²SCAN's large moments on Mn made several metals' volumes over 5% too large in our tests."], "caution": "Some of these results are doubtful; see the notes after them.", "structure": {"cell": {"a": 3.917, "c": 3.76}, "sites": [["Mn", "2e", 0, 0.5, 0.5], ["Ni", "1a", 0, 0, 0], ["Rh", "1c", 0.5, 0.5, 0], ["N", "1b", 0, 0, 0.5]], "relaxed_in": "r²SCAN", "starting_structure": "a calculated one from the Alexandria database"}, "values": {"sites": {"Mn": {"Vzz_1e21_V_per_m2": -5.9, "asymmetry": 0.03, "Vzz_axis": "at right angles to c (towards a neighbouring N)", "isotope": "55Mn", "quadrupole_coupling_size_MHz": 47.1, "highest_NQR_line_MHz": 14.1}, "Ni": {"Vzz_1e21_V_per_m2": 1.61, "asymmetry": 0.0, "isotope": "61Ni", "quadrupole_coupling_size_MHz": 6.29, "highest_NQR_line_MHz": 3.15}, "Rh": {"Vzz_1e21_V_per_m2": 3.58, "asymmetry": 0.0}, "N": {"Vzz_1e21_V_per_m2": 2.4, "asymmetry": 0.0, "isotope": "14N", "quadrupole_coupling_size_MHz": 1.18, "highest_NQR_line_MHz": 0.888}}}, "ground_state": {"method": "r²SCAN", "program": "our DFT code", "energy_above_hull_meV_per_atom": 30, "magnetic_order": "antiferromagnetic"}, "notes_on_the_results": {"notes": ["Among the atoms of Mn, Vzz lies along 2 different directions.", "By Löwdin's projections, Mn's d orbitals hold 5.52 electrons, and dxy + dx²−y² − (dxz + dyz)/2 − dz² is +0.10, with z along the axis of Vzz. These counts move charge from anions to cations, so they compare only between sites with like neighbours, and to about 0.03 electron. A positive imbalance makes Vzz more positive, but uneven p orbitals, which aren't counted, often outweigh it.", "At Ni, Rh and N, a coarser mesh of k-points may change the gradient by up to a quarter, or by 0.04 × 10²¹ V/m² where it is small."]}, "run_times": {"this_property": ["Our DFT code, r²SCAN single point with electric field gradients, 2 runs (10 atoms, spin-polarised): 29 s (1,536 k-points) and 57 s (3,388 k-points) on 16 vCPUs (Intel Xeon).", "Our DFT code, r²SCAN single point (10 atoms, 810 k-points, spin-polarised): 24 s on 16 vCPUs (Intel Xeon).", "Together these used 29 vCPU-minutes."]}}